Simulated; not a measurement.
{"formula": "Rh4Sn3As", "space_group": "Pm", "property": "Bader charges", "method": {"name": "r²SCAN, with Bader's analysis of the density", "program": "our DFT code", "known_error": "In our tests on over 100 crystals, our DFT code's and VASP's mean charges of an element differed by 0.01 e in the median, and by about 0.3 e at most, in perchlorates, where our DFT code's match a calculation with all the electrons."}, "notes": ["Sites are numbered by element in the order of the structure's list, and are given only where an element's atoms differ by 0.05 e or more.", "A Bader charge is not an oxidation state: in a salt it's usually smaller, and in an alloy it also counts how the atoms share the space.", "Our own script averages the atoms' charges, and gives any maximum of the density on a bond between two like atoms of a non-metal or metalloid to those atoms.", "Electrons between the atoms, as in an electride, count as an atom's unless the density has a maximum there.", "The values leave out spin–orbit coupling."], "structure": {"cell": {"a": 5.815, "b": 3.752, "c": 6.54, "beta": 90}, "sites": [["Rh", "1a", 0, 0, 0], ["Rh", "1a", 0.4753, 0, 0.9268], ["Rh", "1b", 0.0033, 0.5, 0.4446], ["Rh", "1b", 0.4865, 0.5, 0.5379], ["Sn", "1a", 0.2958, 0, 0.3075], ["Sn", "1a", 0.7875, 0, 0.6406], ["Sn", "1b", 0.6972, 0.5, 0.1455], ["As", "1b", 0.1938, 0.5, 0.807]], "relaxed_in": "r²SCAN", "starting_structure": "a calculated one from the Open Quantum Materials Database"}, "values": {"mean_charges_e": {"Rh": -0.52, "Sn": 0.68, "As": 0.04}, "charges_of_unlike_sites_e": {"Rh1": -0.44, "Rh2": -0.48, "Rh3": -0.6, "Rh4": -0.58, "Sn1": 0.68, "Sn2": 0.76, "Sn3": 0.6}, "mean_basin_volumes_Å3": {"Rh": 18.1, "Sn": 17.8, "As": 16.8}}, "ground_state": {"method": "r²SCAN", "program": "our DFT code", "energy_above_hull_meV_per_atom": 33, "magnetic_order": "none"}, "run_times": {"this_property": ["Our DFT code, r²SCAN single point with Bader charges (8 atoms, 616 k-points): 24 s on 16 vCPUs (AMD EPYC)."]}}